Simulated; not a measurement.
{"material": "amorphous SiO₂/largely crystalline HfO₂ with an oxide layer of 75% Ge and 25% Po", "family": "dipole layers between amorphous silica and largely crystalline hafnia", "design": {"dopant": "Po", "codopant": "Ge", "share": 75}, "added_cations_1e14_per_cm2": {"Ge": 5.44, "Po": 1.81}, "method": "Learned potentials made this structure. NEP89 quenched the two films, and PET-MAD relaxed them, and then, with every mass set to 25 u, melted the middle of the stack at 5000 K, held it at 3200 K for 4.5 ps, cooled it to 1400 K in 9 ps and then to 100 K, and relaxed it. r²SCAN at 500 eV (PAW, Γ point, dipole correction) then relaxed it for up to 12 steps, towards 0.12 eV/Å. Atoms tagged 0 stayed where the potentials put them, and those tagged 2 moved as one body. The undoped stacks' and crystalline oxides' values were calculated beforehand in the DFT code, with the same PAW files. A threshold shift is the vacuum step of a blank, which is the same stack with a layer of HfO₂, less this stack's.", "check_against_measurements": "This method missed its check: for six elements, differences between mean shifts were 0.32 V off, where 0.25 was allowed and predicting no change gives 0.44. That supports a large change's direction, and not its size. The other quantities are unchecked. No measured shift was compared for Ge. No measured shift was compared for Po.", "limits": "There is no silicon channel, gate metal or fixed charge, and the layer was put at the interface by hand. The potentials have no explicit long-range electrostatics. PET-MAD's energies favour large dipoles more than r²SCAN's do, so it probably exaggerates differences between layers. The slab's free faces can set its gap. The melt's height is fixed by an assumed volume for each oxide, which the added thickness mostly repeats.", "note": "This is one small glass. Its step scatters from glass to glass by 0.6 to 1.2 V, depending on the layer, so only the mean of many is a prediction. A state's shares are as the DFT code divides it among the atoms, and another division would give other shares.", "zero_of_the_shifts": "The blank only adds HfO₂ to HfO₂, which should shift nothing, yet its vacuum step lies 0.26 ± 0.05 V from that of the stack with no layer, for an unknown cause. So the zero of these shifts is unsure by about that much, and those from the blank were mostly more negative than the measured ones.", "threshold_shift_of_all_cells_V": {"mean": -0.609, "standard_error": 0.074, "cells": 126, "mean_from_the_stack_with_no_layer": -0.348}, "r2SCAN": {"vacuum_step_hafnia_less_silica_eV": -1.579, "slab_gap_eV": 3.175, "highest_filled_state_shares": {"Si": 0.0, "O": 0.94, "Hf": 0.05, "Ge": 0.0, "Po": 0.0}, "lowest_empty_state_shares": {"Si": 0.02, "O": 0.48, "Hf": 0.01, "Ge": 0.03, "Po": 0.46}, "threshold_shift_V": -0.334, "largest_force_left_eV_per_angstrom": 1.263, "dopants": {"Ge": {"effective_coordination_number": 3.94, "oxygen_bond_angstrom": 1.763, "share_of_its_oxygens_on_Si": 0.23, "share_of_its_oxygens_on_Hf": 0.55}, "Po": {"effective_coordination_number": 3.78, "oxygen_bond_angstrom": 2.084, "share_of_its_oxygens_on_Si": 0.38, "share_of_its_oxygens_on_Hf": 0.12}}, "Si_O_Si_bridges": 44, "oxygens_on_one_Si": 8, "O_O_bonds": 0}, "structure_from_the_learned_potentials": {"cell_angstrom": [10.5, 10.5, 29.0], "elements": "Si Si O O O O Si Si O Si Si Si O O Si O O O O O Si Si Si O Si Si O O Si Si O Si O O O O O Si Si O O O O O O O O O O O Si O Si O O O Si O O O Si O O O O O O O O Si Si O O O O O O O O Hf Hf O Hf Hf O O Hf O O Hf Hf O O O Hf O O O O O O O Hf O O Hf Hf Hf Hf O O Hf Hf O O O Hf Hf O O O O O O Hf O O Hf Hf O O O O Hf O O Hf O O O Hf O Hf O O Ge O O Ge Ge Ge O O O O Ge O O O O O O O Po Ge O O Po", "tags": "010100010111011111010101011000001110111100011011101101011010000110011010122222112222222112211212121211111112222112212221112122121212211111221111111111111111111111111111", "positions_angstrom": [[0.085, 1.847, 6.165], [1.024, 8.081, 9.18], [5.733, 1.923, 8.827], [10.003, 2.226, 11.82], [9.48, 2.924, 5.533], [9.494, 8.159, 6.105], [8.336, 3.964, 6.16], [1.155, 9.114, 12.208], [6.788, 7.422, 5.875], [2.87, 3.175, 11.043], [6.899, 2.054, 9.99], [3.515, 0.267, 11.924], [6.843, 3.628, 5.586], [4.12, 7.418, 12.386], [4.83, 8.236, 11.19], [3.944, 3.841, 12.05], [5.041, 5.757, 16.649], [0.189, 10.386, 12.31], [8.656, 5.58, 6.056], [8.476, 7.014, 12.656], [0.212, 9.227, 6.456], [10.332, 3.676, 11.223], [4.4, 2.756, 8.432], [2.484, 6.482, 15.58], [8.275, 7.118, 6.536], [8.803, 7.206, 9.57], [1.316, 8.716, 10.649], [4.267, 8.167, 5.093], [3.259, 9.254, 5.844], [3.869, 7.798, 8.212], [1.657, 8.867, 5.732], [5.261, 3.991, 5.847], [1.736, 3.639, 15.697], [7.904, 6.041, 10.181], [0.648, 7.901, 13.168], [4.216, 2.88, 5.222], [4.337, 9.803, 10.961], [6.038, 1.503, 12.92], [7.931, 8.396, 11.961], [3.495, 3.433, 9.578], [1.594, 2.156, 5.616], [10.28, 0.24, 5.969], [2.362, 7.375, 8.64], [4.716, 7.739, 9.619], [2.532, 9.788, 12.765], [8.092, 7.309, 8.157], [8.336, 1.63, 9.352], [2.835, 1.53, 11.148], [7.048, 3.598, 10.427], [3.715, 9.208, 7.414], [7.649, 4.876, 11.222], [8.708, 8.521, 10.53], [5.203, 6.975, 5.772], [6.38, 5.309, 12.148], [8.313, 3.641, 7.741], [8.366, 9.51, 13.019], [0.13, 1.334, 12.991], [0.012, 2.103, 7.766], [10.388, 6.929, 9.363], [4.516, 6.73, 7.212], [3.172, 1.799, 5.893], [5.078, 5.465, 5.147], [3.427, 1.845, 7.504], [1.446, 3.927, 11.312], [10.042, 3.73, 9.65], [3.462, 0.288, 5.336], [4.916, 3.97, 7.459], [4.498, 0.946, 13.047], [6.558, 1.25, 11.388], [9.313, 2.744, 8.634], [5.245, 4.399, 12.847], [0.502, 9.185, 8.074], [2.564, 4.829, 18.054], [4.391, 4.298, 22.094], [1.914, 2.543, 23.852], [4.723, 6.048, 23.906], [9.973, 2.54, 23.906], [1.914, 6.045, 23.852], [3.002, 9.645, 20.244], [9.254, 4.717, 15.721], [3.28, 9.544, 22.379], [7.163, 9.546, 23.85], [5.868, 7.794, 23.48], [0.617, 4.29, 23.481], [4.391, 0.796, 22.095], [1.863, 7.795, 21.893], [0.616, 7.791, 23.48], [10.309, 5.229, 14.083], [6.39, 7.957, 15.227], [0.619, 0.791, 23.481], [8.531, 9.544, 22.378], [0.682, 9.101, 17.181], [8.136, 5.998, 20.234], [9.643, 0.792, 22.094], [4.355, 2.363, 18.581], [7.113, 7.791, 21.893], [9.47, 2.965, 16.491], [1.914, 9.543, 23.852], [5.797, 9.442, 20.113], [7.165, 6.046, 23.853], [5.361, 0.647, 18.302], [0.446, 9.527, 19.835], [9.244, 2.485, 18.371], [2.725, 0.707, 18.14], [7.406, 4.011, 17.949], [1.579, 7.846, 19.87], [1.502, 4.592, 19.829], [3.28, 6.047, 22.379], [5.866, 0.794, 23.481], [4.722, 9.544, 23.905], [7.161, 2.543, 23.85], [6.742, 4.347, 19.878], [9.521, 9.715, 18.342], [9.974, 6.042, 23.903], [1.863, 4.294, 21.896], [0.407, 2.921, 19.587], [8.53, 2.541, 22.38], [8.531, 6.042, 22.378], [4.72, 2.547, 23.907], [8.346, 9.468, 20.144], [5.728, 2.398, 20.067], [3.669, 9.384, 16.546], [9.641, 4.29, 22.095], [8.118, 0.772, 18.254], [3.28, 2.546, 22.378], [7.113, 0.793, 21.894], [2.93, 2.503, 20.11], [5.866, 4.295, 23.482], [1.491, 0.944, 19.761], [7.111, 4.295, 21.896], [8.235, 2.634, 20.21], [1.863, 0.796, 21.894], [9.642, 7.793, 22.091], [7.028, 7.718, 19.729], [0.46, 6.223, 19.76], [5.694, 6.168, 20.076], [6.819, 0.678, 19.815], [0.081, 0.945, 18.258], [4.392, 7.796, 22.092], [9.973, 9.541, 23.905], [4.316, 9.411, 18.619], [7.278, 4.687, 15.422], [4.296, 6.194, 18.605], [8.194, 8.062, 17.847], [4.984, 4.271, 18.751], [9.849, 6.86, 13.719], [5.526, 7.835, 18.238], [1.696, 0.725, 15.548], [6.086, 4.268, 16.629], [2.082, 10.034, 16.769], [1.766, 5.215, 16.512], [9.121, 4.565, 11.868], [9.61, 1.25, 14.246], [3.014, 6.01, 20.321], [0.126, 5.452, 17.009], [7.856, 8.089, 16.095], [1.52, 2.095, 13.378], [6.034, 3.059, 13.295], [6.385, 8.382, 11.631], [4.632, 5.103, 14.161], [4.948, 2.895, 16.58], [8.516, 9.748, 15.89], [2.932, 7.754, 18.446], [2.888, 2.232, 14.879], [8.335, 0.089, 14.37], [6.798, 0.833, 14.165], [9.11, 7.059, 15.367], [4.411, 7.046, 14.789]]}, "structure_after_r2SCAN": {"cell_angstrom": [10.5, 10.5, 29.0], "elements": "Si Si O O O O Si Si O Si Si Si O O Si O O O O O Si Si Si O Si Si O O Si Si O Si O O O O O Si Si O O O O O O O O O O O Si O Si O O O Si O O O Si O O O O O O O O Si Si O O O O O O O O Hf Hf O Hf Hf O O Hf O O Hf Hf O O O Hf O O O O O O O Hf O O Hf Hf Hf Hf O O Hf Hf O O O Hf Hf O O O O O O Hf O O Hf Hf O O O O Hf O O Hf O O O Hf O Hf O O Ge O O Ge Ge Ge O O O O Ge O O O O O O O Po Ge O O Po", "tags": "010100010111011111010101011000001110111100011011101101011010000110011010122222112222222112211212121211111112222112212221112122121212211111221111111111111111111111111111", "positions_angstrom": [[0.085, 1.847, 6.165], [1.029, 8.091, 9.18], [5.733, 1.923, 8.827], [10.131, 2.166, 11.579], [9.48, 2.924, 5.533], [9.494, 8.159, 6.105], [8.336, 3.964, 6.16], [1.157, 9.122, 12.219], [6.788, 7.422, 5.875], [2.874, 3.23, 11.046], [6.895, 2.078, 9.985], [3.503, 0.301, 11.888], [6.843, 3.628, 5.586], [4.144, 7.515, 12.387], [4.846, 8.29, 11.162], [3.911, 3.897, 12.096], [4.992, 6.149, 16.511], [0.194, 10.383, 12.416], [8.656, 5.58, 6.056], [8.494, 7.058, 12.724], [0.212, 9.227, 6.456], [10.353, 3.696, 11.152], [4.4, 2.756, 8.432], [2.456, 6.59, 15.501], [8.275, 7.118, 6.536], [8.823, 7.202, 9.565], [1.296, 8.75, 10.65], [4.267, 8.167, 5.093], [3.259, 9.254, 5.844], [3.869, 7.798, 8.212], [1.657, 8.867, 5.732], [5.261, 3.991, 5.847], [1.903, 3.66, 15.822], [7.971, 6.032, 10.218], [0.662, 7.903, 13.175], [4.216, 2.88, 5.222], [4.352, 9.861, 10.926], [5.982, 1.567, 12.919], [7.945, 8.404, 11.964], [3.542, 3.453, 9.598], [1.594, 2.156, 5.616], [10.28, 0.24, 5.969], [2.362, 7.375, 8.64], [4.718, 7.768, 9.609], [2.542, 9.814, 12.74], [8.092, 7.309, 8.157], [8.339, 1.643, 9.371], [2.805, 1.582, 11.162], [7.038, 3.624, 10.412], [3.715, 9.208, 7.414], [7.671, 4.863, 11.238], [8.732, 8.509, 10.537], [5.203, 6.975, 5.772], [6.402, 5.322, 12.151], [8.313, 3.641, 7.741], [8.336, 9.573, 12.98], [0.106, 1.4, 12.899], [0.012, 2.103, 7.766], [10.406, 6.928, 9.357], [4.516, 6.73, 7.212], [3.172, 1.799, 5.893], [5.078, 5.465, 5.147], [3.427, 1.845, 7.504], [1.454, 4.001, 11.262], [10.02, 3.809, 9.595], [3.462, 0.288, 5.336], [4.916, 3.97, 7.459], [4.451, 0.997, 13.026], [6.537, 1.314, 11.404], [9.313, 2.744, 8.634], [5.229, 4.478, 12.865], [0.502, 9.185, 8.074], [2.814, 5.036, 18.018], [4.532, 4.701, 21.997], [2.055, 2.946, 23.754], [4.864, 6.451, 23.808], [10.114, 2.944, 23.809], [2.055, 6.448, 23.755], [3.134, 10.025, 20.139], [9.167, 4.862, 15.915], [3.421, 9.948, 22.281], [7.304, 9.949, 23.753], [6.009, 8.197, 23.383], [0.757, 4.693, 23.384], [4.531, 1.199, 21.998], [2.004, 8.198, 21.796], [0.756, 8.194, 23.383], [10.263, 5.311, 14.272], [6.406, 8.169, 15.24], [0.76, 1.194, 23.384], [8.672, 9.947, 22.281], [0.854, 9.239, 17.433], [8.327, 6.419, 20.142], [9.784, 1.195, 21.996], [4.49, 2.793, 18.483], [7.254, 8.194, 21.796], [9.513, 3.035, 16.292], [2.055, 9.946, 23.754], [5.919, 9.847, 20.01], [7.306, 6.449, 23.756], [5.449, 1.064, 18.242], [0.53, 9.97, 19.9], [9.442, 2.823, 18.244], [2.822, 1.003, 18.031], [7.939, 4.514, 17.822], [1.683, 8.298, 19.75], [1.595, 4.991, 19.729], [3.42, 6.45, 22.282], [6.006, 1.197, 23.384], [4.863, 9.947, 23.808], [7.302, 2.946, 23.753], [7.119, 4.762, 19.73], [9.612, 10.063, 18.366], [10.114, 6.445, 23.806], [2.004, 4.697, 21.798], [0.587, 3.238, 19.512], [8.671, 2.944, 22.282], [8.671, 6.445, 22.281], [4.861, 2.95, 23.81], [8.445, 9.858, 20.084], [5.885, 2.884, 19.925], [3.755, 9.67, 16.45], [9.782, 4.693, 21.998], [8.246, 1.144, 18.199], [3.421, 2.949, 22.281], [7.254, 1.196, 21.797], [3.102, 2.866, 20.016], [6.006, 4.698, 23.385], [1.622, 1.327, 19.682], [7.251, 4.698, 21.798], [8.414, 3.014, 20.106], [2.004, 1.199, 21.796], [9.782, 8.196, 21.994], [7.121, 8.104, 19.67], [0.607, 6.654, 19.691], [5.856, 6.462, 19.983], [6.925, 1.115, 19.732], [0.225, 1.241, 18.148], [4.532, 8.199, 21.995], [10.114, 9.944, 23.808], [4.449, 9.794, 18.527], [7.206, 4.889, 15.364], [4.437, 6.545, 18.551], [8.28, 8.419, 17.836], [5.489, 4.667, 18.356], [9.851, 6.92, 13.815], [5.655, 8.181, 18.174], [1.609, 0.778, 15.501], [6.017, 4.609, 16.576], [2.145, 10.229, 16.79], [1.872, 5.295, 16.493], [9.131, 4.491, 11.903], [9.459, 1.471, 14.031], [3.162, 6.337, 20.212], [0.273, 5.332, 17.214], [7.885, 8.335, 16.082], [1.443, 2.213, 13.37], [5.958, 3.112, 13.342], [6.404, 8.401, 11.6], [4.632, 5.282, 14.123], [4.932, 3.197, 16.451], [8.596, 9.964, 15.814], [3.115, 8.108, 18.395], [2.829, 2.232, 14.843], [8.304, 0.218, 14.268], [6.711, 0.848, 14.153], [9.154, 7.253, 15.467], [4.381, 7.214, 14.724]]}, "run_times": ["melt and quench of 2 cells with the learned potential PET-MAD, 64 runs (168 atoms): 3,401 to 5,595 s each on 4 vCPUs (AMD EPYC, Intel Xeon).", "r²SCAN relaxation, 128 runs (168 atoms): 415 to 2,333 s each on 16 vCPUs (AMD EPYC, Intel Xeon).", "HSE06 single point, 4 runs (168 atoms): 967 to 1,011 s each on 16 vCPUs (AMD EPYC)."]}